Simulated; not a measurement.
{"formula": "MnPdCuGa", "space_group": "F-43m", "property": "plasma frequency and Fermi velocity", "method": {"name": "r²SCAN", "program": "The DFT code and BoltzTraP2 26.3.1", "known_error": "In our tests on 28 metals, its plasma frequencies missed the measured ones by 13% in the median and were mostly too high, most of all in the magnets Fe and FeSn, at 1.7 and 2.6 times the measured."}, "notes": ["BoltzTraP2 interpolated the bands from 120 irreducible k-points. The sums over the Fermi surface are at 300 K, without spin–orbit coupling. The plasma frequency is Drude's, unscreened. All electrons are taken to have one mean free path λ, which isn't calculated. Correlations that make electrons heavier are left out.", "These are the figures of the magnetic order that is given, and can change much with that order.", "The remaining notes are on the crystal's structure and ground state.", "r²SCAN can give a metal moments that are too large, or that the real one lacks, and can choose the wrong order."], "values": {"plasma_frequency_eV": 7.2, "rms_fermi_velocity_1e5_m_per_s": 8.81, "resistivity_times_mean_free_path_1e-16_ohm_m2": 8.86, "spin_polarisation_of_current_percent": 45}, "structure": {"cell": {"a": 6.06}, "sites": [["Mn", "4a", 0, 0, 0], ["Pd", "4c", 0.25, 0.25, 0.25], ["Cu", "4d", 0.75, 0.75, 0.75], ["Ga", "4b", 0.5, 0.5, 0.5]], "relaxed_in": "r²SCAN", "starting_structure": "a calculated one from the Open Quantum Materials Database"}, "ground_state": {"method": "r²SCAN", "program": "dft", "energy_above_hull_meV_per_atom": 50, "magnetic_order": "ferromagnetic"}, "notes_on_the_results": {"notes": ["The mean plasma frequency is 6.13 eV for the majority spin and 3.77 eV for the minority spin, which add in squares. In these sums the two spins have 0.15 and 0.20 states per eV and atom, with root-mean-square velocities of 11.4 and 6.13 × 10⁵ m/s. With one relaxation time, the current's spin polarisation is 45%, in favour of the majority spin."]}, "run_times": {"this_property": ["r²SCAN single point with band energies, 3 runs (4 atoms, 16×16×16 k-mesh, spin-polarised): from 31 s (bands at 120 k-points) to 65 s (bands at 320 k-points) on 4 vCPUs (Intel Xeon), summing to 2.2 min.", "BoltzTraP2, band interpolation and Boltzmann transport, 2 runs (4 atoms, 7 bands): 10 s (56 irreducible k-points) and 10 s (120 irreducible k-points) on 4 vCPUs (AMD EPYC).", "Together these used 10 vCPU-minutes."]}}